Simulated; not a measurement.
{"formula": "Cs2YNpO6", "space_group": "R-3m", "property": "relaxed structure and formation energy", "method": {"name": "r²SCAN", "program": "dft", "known_error": "On compounds of Pa to Cm in our tests, with or without rVV10, it missed over 50 measured formation enthalpies by 0.07 to 0.08 eV per atom and 147 volumes by 2.2% on average."}, "notes": ["A learned potential took the relaxation's first steps, and DFT finished it. No distortion of lower symmetry was looked for, except any that an order of spins or orbitals brings, so the crystal may be unstable against one.", "The values with spin–orbit coupling rest on a further run, with no atom moved. All the others leave it out. With Pa to Cm we haven't tested the coupling's effect on the formation energy against measurement, and it can differ much between functionals and between programs.", "The hull is built from a list of measured and predicted phases of these elements, in the same method. Most of those were relaxed by a learned potential and then loosely by DFT, which in a few left the potential's cell as it was.", "In our tests the cohesive energies of 22 transition metals missed by 0.4 eV per atom on average, and a compound carries its elements' errors in proportion.", "In our tests the cohesive energies of Th to Cm missed by up to 1 eV per atom.", "A label such as Cs1 counts that element's sites, in the structure's order.", "The formation energy is relative to bcc Cs, hcp Y (ferromagnetic in r²SCAN, unlike the real metal; the moments lower that metal by about 40 meV per Y atom), α-Np and O₂ molecules.", "Our list of phases has no other structure of this formula, so none was compared.", "Neptunium has no stable isotope, so this crystal is radioactive.", "Its two gaps alone don't show whether spin–orbit coupling has inverted the bands.", "Where empty 5f levels set the gap, that in r²SCAN can be far narrower than a hybrid functional's, and we haven't tested it against measurement.", "With spin–orbit coupling a gap in r²SCAN is usually too narrow, unless the bands are inverted, so it needn't be nearer the real one than the gap without."], "structure": {"cell": {"a": 6.431, "c": 31.105}, "sites": [["Cs", "6c", 0, 0, 0.1311], ["Cs", "6c", 0, 0, 0.2758], ["Y", "6c", 0, 0, 0.4006], ["Np", "3a", 0, 0, 0], ["Np", "3b", 0, 0, 0.5], ["O", "18h", 0.1367, 0.8633, 0.4576], ["O", "18h", 0.1512, 0.8488, 0.0365]], "relaxed_in": "r²SCAN", "before_relaxation": {"source": "a calculated one from the Alexandria database", "space_group": "R-3m", "cell": {"a": 6.502, "c": 31.392}, "sites": [["Cs", "6c", 0, 0, 0.1312], ["Cs", "6c", 0, 0, 0.2752], ["Y", "6c", 0, 0, 0.4006], ["Np", "3a", 0, 0, 0], ["Np", "3b", 0, 0, 0.5], ["O", "18h", 0.1364, 0.8636, 0.4577], ["O", "18h", 0.151, 0.849, 0.0365]]}}, "values": {"formation_energy_eV_per_atom": -2.781, "energy_above_hull_meV_per_atom": 88, "cohesive_energy_eV_per_atom": 5.47, "band_gap_eV": 0.7, "gap_is_direct": true, "least_direct_gap_eV": 0.7, "density_g_per_cm3": 6.15, "volume_Å3_per_atom": 18.57, "magnetic_order": "none", "formation_energy_with_spin_orbit_eV_per_atom": -2.822, "band_gap_with_spin_orbit_eV": 0.45, "least_direct_gap_with_spin_orbit_eV": 0.45, "dimensions_of_bonding": 3, "is_polar": false, "nearest_neighbours_Å": {"Np–O": 2.01, "Y–O": 2.24, "Cs–O": 3.02}, "neighbours": {"Cs1 and Cs2": "12 O at 3.02 to 3.56 Å", "Y": "6 O (3 at 2.24 and 3 at 2.34 Å) [YO₆ octahedron, angles 69 to 103°]", "Np1 and Np2": "6 O at 2.01 to 2.03 Å [NpO₆ octahedron, angles 82 to 98°]", "O1 and O2": "1 Np at 2.01 to 2.03 Å, 1 Y at 2.24 to 2.34 Å and 4 Cs at 3.02 to 3.56 Å"}, "shortest_distances_of_other_pairs_Å": {"Y–Np": 3.09, "Cs–Y": 3.73, "Cs–Np": 3.87}, "lowest_mixture_of_other_formulas": [{"formula": "Cs2NpO4", "space_group": "I4/mmm", "share_of_atoms": 0.583, "formation_energy_eV_per_atom": -2.701, "structure_is_from": "the Materials Project"}, {"formula": "Y6NpO12", "space_group": "R-3", "share_of_atoms": 0.317, "formation_energy_eV_per_atom": -3.783, "structure_is_by_analogy": true}, {"formula": "CsO2", "space_group": "C2/c", "share_of_atoms": 0.1, "formation_energy_eV_per_atom": -0.957, "structure_is_from": "our own calculations"}], "energy_above_that_mixture_meV_per_atom": 88}, "notes_on_the_results": {"notes": ["Through its 6 O, Y shares a face with 1 Np, and corners with 3 Np. Through its 6 O, Np1 shares corners with 6 Y. Through its 6 O, Np2 shares faces with 2 Y. That count leaves out Cs.", "No moments survive from a start with parallel spins.", "The band gap is direct, at a point near k = (0.32, 0.32, 0). The conduction bands are as low at the zone-boundary point k = (0, 0.5, 1), to within 0.01 eV. Here k is in the reciprocal axes of the conventional cell."]}, "run_times": {"relaxation_and_ground_state": ["The learned potential PET-OMat, first guess at the structure, which DFT may not use (20 atoms): 9 s on 4 vCPUs (Intel Xeon).", "r²SCAN single point, 4 runs (20 atoms): from 14 s (32 k-points) to 42 s (36 k-points, spin-polarised) on 4 vCPUs (Intel Xeon), summing to 1.9 min.", "r²SCAN single point (20 atoms, 36 k-points, spin-polarised): 34 s on 16 vCPUs (Intel Xeon).", "r²SCAN relaxation (20 atoms, 64 k-points, 6 steps): 24 s on 16 vCPUs (Intel Xeon).", "r²SCAN single point with band energies, 2 runs (20 atoms, 64 k-points): 7 s (bands at 23 k-points) and 15 s (bands at 57 k-points) on 16 vCPUs.", "r²SCAN+SOC single point with band energies, 2 runs (20 atoms, 32 k-points): 52 s (bands at 11 k-points) and 6.2 min (with a search for the band edges over many further k-points) on 16 vCPUs (Intel Xeon).", "Together these used 2.4 vCPU-hours."]}}